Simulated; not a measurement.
{"formula": "CaLaCuAl7", "space_group": "P4mm", "property": "surface energy and work function", "of": {"face": "(1 0 0)", "terminations": ["CaAl4, with LaCuAl3 at 2.13 Å beneath it as cut", "LaCuAl3, with CaAl4 at 2.13 Å beneath it as cut"]}, "method": {"name": "r²SCAN on a slab", "program": "dft", "known_error": "In our r²SCAN tests, work functions were 0.2 eV too low on average and up to 0.7 (37 faces of 16 crystals), and five elements' mean surface energies within 21% of measurement; compounds' are untested."}, "notes": ["The surface stress is rough: in our test on one face of a metal, it went from 0.8 to 1.9 N/m with the mesh and the thickness.", "The cut breaks 14.9 Al–Al (2.65 to 3.01 Å), 12.7 La–Al (3.25 to 3.60 Å), 8.5 Ca–Al (3.20 to 3.46 Å), 4.2 Ca–Cu (3.29 Å) and 2.1 Cu–Al (2.47 Å) bonds per nm², for the two new faces together.", "The slab's two sides differ, so its energy and stress are their means, and any pair of numbers is in the order of the terminations.", "The slab is bare and stoichiometric. A learned potential (PET-OMat) chose its cut and starting positions, from which r²SCAN relaxed it, with its middle held. A reconstruction may have been missed, and no other thickness was tried."], "values": {"mean_surface_energy_J_per_m2": 1.08, "work_function_eV": [3.91, 3.92], "mean_tensile_surface_stress_averaged_over_directions_N_per_m": 1.6, "outer_atoms_move_out_from_slab_middle_A": [{"Ca": -0.12, "Al": {"least": -0.11, "greatest": 0.21}}, {"La": -0.06, "Cu": -0.07, "Al": {"least": 0.02, "greatest": 0.15}}]}, "structure": {"cell": {"a": 4.257, "c": 11.062}, "sites": [["Ca", "1a", 0, 0, 0], ["La", "1b", 0.5, 0.5, 0.4904], ["Cu", "1b", 0.5, 0.5, 0.1194], ["Al", "1a", 0, 0, 0.3795], ["Al", "1a", 0, 0, 0.6104], ["Al", "1b", 0.5, 0.5, 0.9023], ["Al", "2c", 0.5, 0, 0.2329], ["Al", "2c", 0.5, 0, 0.7532]], "relaxed_in": "r²SCAN", "starting_structure": "a calculated one, made by putting other elements into a structure from the Materials Project or the Crystallography Open Database and relaxing it with the learned potential PET-OMat", "slab": {"atoms": 30, "thickness_A": 12.8, "surface_cell": {"a": 4.26, "b": 11.06, "gamma": 90.0}}}, "ground_state": {"method": "r²SCAN", "program": "dft", "energy_above_hull_meV_per_atom": 3, "magnetic_order": "none"}, "run_times": {"this_property": ["The learned potential PET-OMat, first guess at the structure, which DFT may not use (10 atoms): 9 s on 4 vCPUs (AMD EPYC).", "The learned potential PET-OMat, screening and relaxations of candidate slabs, 3 runs (at most 112 atoms): from 32 s (1 face) to 2.9 min (13 faces) on 16 vCPUs, summing to 4.1 min.", "r²SCAN relaxation in a fixed cell, 5 runs (cell with vacuum): from 9 s (10 atoms, 81 k-points, 4 steps) to 3.0 min (80 atoms, 12 k-points, 6 steps) on 16 vCPUs (AMD EPYC), summing to 4.9 min.", "r²SCAN single point, 9 runs: from 11 s (10 atoms, 1,040 k-points) to 3.1 min (80 atoms, 27 k-points, cell with vacuum) on 16 vCPUs, summing to 8.3 min.", "r²SCAN single point (10 atoms, 169 k-points, cell with vacuum): 19 s on 4 vCPUs (Intel Xeon).", "Together these used 4.6 vCPU-hours.", "These runs were for 5 cuts of its faces together."]}}